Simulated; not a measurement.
{"formula": "C14H15ClN4O", "space_group": "P-1", "property": "refractive index and optical absorption", "method": {"name": "r²SCAN+rVV10 by independent particles, moved to HSE06's gap, without excitons, local fields, phonons or spin–orbit coupling", "program": "dft", "known_error": "In our tests on three crystals of molecules or rare-gas atoms the refractive index was 6 to 9% too high, partly because their relaxed cells are denser than the measured ones."}, "notes": ["Local fields, which are strong in a molecule or a molecular ion, would lower the index most along its bonds, and can halve the birefringence, though they hardly changed a carbonate's.", "The onsets rest on HSE06's gap, which is too narrow in such crystals, and leave out excitons, which lower a real edge and so take back much of that error, or reverse it. In our two tests, that gap lay 0.3 and 0.4 eV above the measured edge of absorption.", "Coordinates of k are in the reciprocal axes of the conventional cell.", "The remaining notes are on the crystal's structure and ground state.", "In a crystal of molecules, the gap in r²SCAN+rVV10 was typically 35 to 45% narrower than by G₀W₀ in our tests."], "values": {"refractive_index_at_long_wavelengths": 1.79, "electronic_permittivity": 3.19, "refractive_index_at_589_nm": 1.84, "refractive_index_at_589_nm_by_polarisation": {"at 26° from c": 1.67, "at 35° from a": 1.85, "at 34° from b": 1.99}, "birefringence_at_long_wavelengths": 0.273, "birefringence_at_589_nm": 0.325, "abbe_number": 18, "onset_of_direct_absorption_at_1_per_μm_eV": 4.07, "onset_above_band_gap_eV": 0.02, "onset_of_direct_absorption_at_10_per_μm_eV": 4.1, "direct_absorption_at_589_nm_per_μm": 0, "efficiency_of_an_ideal_solar_cell_0.5_μm_thick_by_direct_absorption_percent": 0.0}, "structure": {"cell": {"a": 7.901, "b": 7.913, "c": 11.172, "alpha": 91.69, "beta": 107, "gamma": 91.54}, "sites": [["C", "2i", 0.0338, 0.231, 0.3392], ["C", "2i", 0.0408, 0.6087, 0.6434], ["C", "2i", 0.0516, 0.9342, 0.6652], ["C", "2i", 0.1767, 0.8842, 0.0814], ["C", "2i", 0.1737, 0.7159, 0.1138], ["C", "2i", 0.217, 0.2229, 0.3567], ["C", "2i", 0.2192, 0.9487, 0.4074], ["C", "2i", 0.23, 0.9284, 0.9781], ["C", "2i", 0.2255, 0.592, 0.0423], ["C", "2i", 0.2829, 0.8049, 0.9062], ["C", "2i", 0.2804, 0.6368, 0.9397], ["C", "2i", 0.3085, 0.1206, 0.6844], ["C", "2i", 0.3377, 0.2537, 0.7893], ["C", "2i", 0.3464, 0.8508, 0.7959], ["H", "2i", 0.0387, 0.5036, 0.3465], ["H", "2i", 0.1356, 0.9817, 0.1361], ["H", "2i", 0.1317, 0.6824, 0.1944], ["H", "2i", 0.2112, 0.286, 0.8034], ["H", "2i", 0.2285, 0.0597, 0.9526], ["H", "2i", 0.2217, 0.1688, 0.5989], ["H", "2i", 0.2228, 0.4604, 0.0662], ["H", "2i", 0.2567, 0.7297, 0.4979], ["H", "2i", 0.3221, 0.5407, 0.8846], ["H", "2i", 0.3693, 0.7364, 0.7468], ["H", "2i", 0.3974, 0.3672, 0.7629], ["H", "2i", 0.4269, 0.2123, 0.877], ["H", "2i", 0.4345, 0.089, 0.6689], ["H", "2i", 0.4475, 0.8476, 0.5055], ["H", "2i", 0.4729, 0.922, 0.8295], ["O", "2i", 0.1762, 0.589, 0.6122], ["N", "2i", 0.0439, 0.93, 0.3742], ["N", "2i", 0.2282, 0.9611, 0.709], ["N", "2i", 0.3109, 0.0889, 0.3873], ["N", "2i", 0.317, 0.8205, 0.4604], ["Cl", "2i", 0.3409, 0.4047, 0.3461]], "relaxed_in": "r²SCAN+rVV10", "starting_structure": "a measured one from the Crystallography Open Database"}, "ground_state": {"method": "r²SCAN+rVV10", "program": "dft", "energy_above_hull_meV_per_atom": 226, "magnetic_order": "none"}, "notes_on_the_results": {"notes": ["Every transition is moved up by 0.83 eV, which makes the least direct gap 4.07 eV, as in HSE06. That is also its band gap, to within 0.02 eV.", "The transition across r²SCAN+rVV10's least direct gap, at the zone-boundary point k = (−0.5, 0.5, 0.5), is weak: its Kane energy 2|p|²/m is 0.22 eV, as a mean over polarisations. That is summed over the 2 transitions within about 0.03 eV of the lowest. The first transition at that point whose mean Kane energy is 1 eV or more lies 0.52 eV higher. But absorption is strong just above that gap, so the transition across the least direct gap doesn't describe the edge.", "Some polarisation reaches 1 per μm at 4.07 eV, and at 4.51 eV all of them do, a spread of 0.44 eV. The first polarisation lies at 35° from b and the last at 13° from c, 88° apart.", "Up to 11 eV, the mean ε₂, smoothed by 0.1 eV, has peaks of 2.7 at 4.4 eV, 2.3 at 5.0 eV and 3.9 at 6.1 eV."]}, "run_times": {"this_property": ["HSE06 single point with band energies (70 atoms, 12 k-points, bands at 8 k-points): 55 s on 32 vCPUs (Intel Xeon).", "r²SCAN+rVV10 single point with independent-particle optics (70 atoms, 30 k-points, 269 bands, k·p interpolation between the k-points): 1.8 min on 16 vCPUs (Intel Xeon).", "r²SCAN+rVV10 single point with independent-particle optics (70 atoms, 30 k-points, 1 k-point for the optics, 97 empty bands): 68 s on 16 vCPUs (Intel Xeon).", "Together these used 76 vCPU-minutes."]}}